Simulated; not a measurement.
{"material": "amorphous Al₀.₆Ta₀.₄O₁.₉ on 4H-SiC", "family": "amorphous insulators on GaN and silicon carbide", "design": {"channel": "4H-SiC", "host": "Al", "guest": "Ta", "share": 0.4, "nitrogen": 0}, "what": "one cell of amorphous Al₀.₆Ta₀.₄O₁.₉", "formula": "Al23Ta15O72", "method": "Quenched from the melt with the learned potential PET-MAD, which also gave the vibrations, and relaxed with its cell in r²SCAN (our DFT code). The gap with vibrations is from one snapshot, so its difference from the gap at rest is noisy. A gap is at Γ. It passes over one filled level for every 20 anions, and up to as many empty ones that are spread over fewer than ten atoms. The optical permittivity is from r²SCAN in VASP.", "check_against_measurements": {"summary": "Barriers for holes were compared with 18 photoemission values from three groups, mostly of simple oxides on GaN. A change of insulator within one group's values was 0.63 eV off, against 1.03 eV for predicting no change, but among the metal oxides alone it was hardly better than predicting no change. Barriers for electrons failed the same check (1.6 eV off, no better than no change), and oxynitrides, the interface's own dipole and the other properties are unchecked.", "properties": {"barrier for holes": {"bar": "missed, with an error in a change of 0.63 eV, where 0.5 was allowed and predicting no change gives 1.03", "least_change_taken_as_resolved": "0.65 eV"}}, "failed": {"barrier for electrons": "an error in a change of 1.63 eV, against a bar of 0.50 and 1.60 for predicting no change"}}, "known_limit": "Against 12 measured cases on GaN and SiC, ten of this method's conduction edges were within about 0.8 eV, as often high as low. MgO's was about 3 eV too low, and that of an oxide of Al and Ti 1.5 eV too high. So a change in the barrier for electrons between insulators was no better than predicting none.", "caveats": ["By our own rule, a cell is partly crystallised if its cations' strongest Bragg peak is over half a perfect crystal's. Glassy ones have 0.15 to 0.4 of it, and some lie between.", "The hybrid's gaps of these glasses can miss those of real films by about 2 eV either way. Silica's is 9.9 eV against a measured 8.9 (Afanas'ev and Stesmans, 2000), and MgO's barriers on GaN are 2.3 eV for holes and 0.1 for electrons, against a measured 1.2 and 2.8 (Supardan and colleagues, 2019)."], "quench_ps": 13.8, "partly_crystallised": false, "density_g_cm3": 5.089, "optical_permittivity_zz": 3.201, "gap_ev": {"r2scan": 4.29, "hse06": 5.424, "dielectric_dependent_pbe0": 6.806, "dielectric_dependent_pbe0_with_vibrations": 6.441}, "cations": {"Al": {"anions_around": 4.478, "median_bond_angstrom": 1.809}, "Ta": {"anions_around": 5.667, "median_bond_angstrom": 1.973}}, "largest_force_left_ev_angstrom": 0.04, "structure_from_learned_potential": {"lattice_angstrom": [[11.45, 0.0, 0.0], [0.0, 11.45, 0.0], [0.0, 0.0, 11.45]], "sites_fractional": [["O", 0.9972, 0.9476, 0.9535], ["O", 0.5081, 0.4203, 0.487], ["O", 0.9366, 0.5267, 0.643], ["O", 0.4477, 0.6161, 0.2998], ["O", 0.4096, 0.8711, 0.9237], ["Al", 0.8135, 0.1831, 0.3401], ["O", 0.8715, 0.7358, 0.6262], ["O", 0.7069, 0.8849, 0.0845], ["O", 0.0269, 0.9335, 0.7053], ["Ta", 0.5791, 0.7228, 0.6947], ["O", 0.0853, 0.8406, 0.2476], ["Al", 0.7626, 0.0221, 0.1333], ["O", 0.4196, 0.799, 0.707], ["O", 0.071, 0.3561, 0.789], ["Al", 0.4191, 0.4874, 0.379], ["O", 0.8405, 0.4935, 0.8359], ["Al", 0.6888, 0.4623, 0.7782], ["Ta", 0.0904, 0.5754, 0.1924], ["Al", 0.3374, 0.3991, 0.1171], ["Al", 0.1424, 0.8412, 0.5945], ["Al", 0.4194, 0.4727, 0.606], ["O", 0.8601, 0.8082, 0.3988], ["O", 0.3384, 0.1516, 0.9777], ["Al", 0.9929, 0.2924, 0.1284], ["O", 0.708, 0.4366, 0.623], ["O", 0.5398, 0.7416, 0.0837], ["O", 0.372, 0.6418, 0.9008], ["O", 0.7049, 0.627, 0.7502], ["O", 0.7474, 0.3005, 0.427], ["O", 0.6561, 0.0393, 0.4622], ["O", 0.2869, 0.7835, 0.5036], ["Al", 0.9559, 0.0956, 0.9625], ["O", 0.1724, 0.6069, 0.3296], ["O", 0.2717, 0.2605, 0.1593], ["O", 0.3677, 0.373, 0.7065], ["O", 0.913, 0.3241, 0.0003], ["Ta", 0.655, 0.0623, 0.6355], ["Ta", 0.9907, 0.9427, 0.3294], ["Ta", 0.0688, 0.207, 0.4168], ["O", 0.7025, 0.1128, 0.2493], ["O", 0.3185, 0.7789, 0.1585], ["O", 0.9387, 0.2395, 0.2638], ["O", 0.3201, 0.5295, 0.496], ["O", 0.9526, 0.7154, 0.8415], ["O", 0.4358, 0.1149, 0.2156], ["Ta", 0.3592, 0.2626, 0.8296], ["O", 0.8881, 0.9819, 0.2102], ["Al", 0.3164, 0.7717, 0.8371], ["O", 0.1949, 0.8303, 0.936], ["O", 0.5628, 0.0354, 0.0023], ["O", 0.9708, 0.1606, 0.8242], ["O", 0.0951, 0.0686, 0.3173], ["O", 0.7331, 0.3063, 0.8407], ["Ta", 0.5607, 0.8716, 0.9684], ["Al", 0.7942, 0.8346, 0.5392], ["O", 0.6973, 0.0644, 0.7965], ["Ta", 0.9174, 0.3445, 0.839], ["Al", 0.4647, 0.1384, 0.0668], ["Al", 0.9546, 0.6394, 0.5405], ["O", 0.5076, 0.1956, 0.8234], ["O", 0.0414, 0.9173, 0.4951], ["O", 0.4736, 0.5013, 0.0738], ["Al", 0.3592, 0.2363, 0.301], ["Ta", 0.0517, 0.8411, 0.8391], ["O", 0.1865, 0.7799, 0.7374], ["Ta", 0.1812, 0.8414, 0.1059], ["O", 0.3403, 0.3826, 0.9507], ["O", 0.6447, 0.7978, 0.5671], ["O", 0.4953, 0.5959, 0.6468], ["Ta", 0.3798, 0.9092, 0.5736], ["Al", 0.2244, 0.6475, 0.4649], ["O", 0.6237, 0.2161, 0.6108], ["O", 0.4958, 0.2095, 0.3959], ["Al", 0.9627, 0.0229, 0.5836], ["O", 0.1013, 0.6902, 0.0761], ["O", 0.0624, 0.1512, 0.5856], ["O", 0.86, 0.5649, 0.4436], ["Al", 0.089, 0.2102, 0.7312], ["Al", 0.6461, 0.7911, 0.1929], ["Ta", 0.5469, 0.0442, 0.3391], ["Al", 0.4393, 0.5073, 0.9196], ["Al", 0.8639, 0.628, 0.7501], ["Al", 0.2149, 0.1445, 0.0743], ["O", 0.7, 0.6763, 0.2643], ["O", 0.2159, 0.9987, 0.1139], ["O", 0.0633, 0.1703, 0.0545], ["O", 0.2325, 0.18, 0.772], ["Al", 0.5965, 0.294, 0.4808], ["O", 0.4228, 0.9784, 0.4298], ["O", 0.5738, 0.902, 0.2674], ["Ta", 0.8505, 0.405, 0.5473], ["O", 0.9933, 0.3472, 0.4587], ["O", 0.0953, 0.6918, 0.538], ["O", 0.9418, 0.6187, 0.2347], ["O", 0.2711, 0.5413, 0.1331], ["Al", 0.8321, 0.6637, 0.3271], ["O", 0.2264, 0.2411, 0.3934], ["O", 0.8017, 0.1088, 0.0085], ["O", 0.9086, 0.0947, 0.4353], ["O", 0.5078, 0.998, 0.6475], ["Ta", 0.6564, 0.1827, 0.9122], ["O", 0.8861, 0.3001, 0.6653], ["O", 0.6249, 0.8219, 0.8308], ["Ta", 0.411, 0.6383, 0.1464], ["O", 0.3958, 0.3861, 0.2695], ["O", 0.5708, 0.2467, 0.0395], ["O", 0.5538, 0.462, 0.8396], ["O", 0.0736, 0.4172, 0.1553], ["O", 0.2441, 0.9725, 0.6165], ["O", 0.8128, 0.9748, 0.6071]]}, "structure_after_r2scan": {"lattice_angstrom": [[11.161, 0.062, -0.109], [0.062, 11.581, 0.297], [-0.109, 0.297, 11.334]], "sites_fractional": [["O", 0.0158, 0.9399, 0.9883], ["O", 0.5145, 0.4224, 0.4801], ["O", 0.9424, 0.523, 0.6449], ["O", 0.4446, 0.6215, 0.2753], ["O", 0.4323, 0.8929, 0.8954], ["Al", 0.8215, 0.1856, 0.347], ["O", 0.8744, 0.7289, 0.6247], ["O", 0.7244, 0.8787, 0.0651], ["O", 0.0094, 0.9458, 0.7428], ["Ta", 0.5769, 0.7074, 0.6881], ["O", 0.0785, 0.8459, 0.2489], ["Al", 0.7366, 0.0172, 0.1458], ["O", 0.4173, 0.7951, 0.6987], ["O", 0.0696, 0.3528, 0.8355], ["Al", 0.4296, 0.4937, 0.3618], ["O", 0.8355, 0.485, 0.8391], ["Al", 0.6893, 0.4478, 0.7658], ["Ta", 0.081, 0.5911, 0.167], ["Al", 0.3314, 0.411, 0.1107], ["Al", 0.1531, 0.8169, 0.5858], ["Al", 0.4137, 0.4704, 0.5898], ["O", 0.8606, 0.8019, 0.4007], ["O", 0.3328, 0.1622, 0.9833], ["Al", 0.996, 0.2978, 0.1412], ["O", 0.7111, 0.4062, 0.6138], ["O", 0.5346, 0.7657, 0.0724], ["O", 0.3816, 0.6554, 0.9096], ["O", 0.7079, 0.6044, 0.7169], ["O", 0.7649, 0.2997, 0.433], ["O", 0.6594, 0.0269, 0.4735], ["O", 0.2887, 0.7749, 0.4906], ["Al", 0.9532, 0.0832, 0.9848], ["O", 0.1611, 0.6188, 0.307], ["O", 0.2603, 0.2749, 0.161], ["O", 0.3618, 0.3714, 0.6941], ["O", 0.8861, 0.3259, 0.0317], ["Ta", 0.6523, 0.0438, 0.6458], ["Ta", 0.985, 0.938, 0.3403], ["Ta", 0.0791, 0.1944, 0.4274], ["O", 0.7053, 0.1347, 0.2545], ["O", 0.3011, 0.7799, 0.1444], ["O", 0.9577, 0.2371, 0.2811], ["O", 0.3186, 0.5253, 0.4707], ["O", 0.9469, 0.7093, 0.8431], ["O", 0.4339, 0.1311, 0.2226], ["Ta", 0.3475, 0.2678, 0.827], ["O", 0.878, 0.9883, 0.2226], ["Al", 0.3256, 0.7887, 0.8363], ["O", 0.2134, 0.8536, 0.9295], ["O", 0.568, 0.0397, 0.0289], ["O", 0.9584, 0.1599, 0.8468], ["O", 0.1035, 0.0552, 0.3412], ["O", 0.7331, 0.2929, 0.8335], ["Ta", 0.5889, 0.8902, 0.939], ["Al", 0.7919, 0.8317, 0.5404], ["O", 0.6628, 0.0225, 0.8254], ["Ta", 0.912, 0.3378, 0.8718], ["Al", 0.4628, 0.1426, 0.0724], ["Al", 0.9544, 0.6378, 0.5368], ["O", 0.4997, 0.193, 0.8216], ["O", 0.0308, 0.9014, 0.517], ["O", 0.4713, 0.5047, 0.0689], ["Al", 0.3636, 0.2458, 0.3041], ["Ta", 0.0518, 0.8318, 0.8533], ["O", 0.1776, 0.7751, 0.7415], ["Ta", 0.1646, 0.8657, 0.0986], ["O", 0.3363, 0.3913, 0.941], ["O", 0.637, 0.7985, 0.5632], ["O", 0.4782, 0.5944, 0.6346], ["Ta", 0.3828, 0.9016, 0.5574], ["Al", 0.2245, 0.6456, 0.441], ["O", 0.6416, 0.1974, 0.621], ["O", 0.5148, 0.2126, 0.4058], ["Al", 0.9634, 0.0126, 0.5995], ["O", 0.0827, 0.716, 0.0493], ["O", 0.0617, 0.1399, 0.5961], ["O", 0.8657, 0.5599, 0.4386], ["Al", 0.0632, 0.2193, 0.7372], ["Al", 0.6452, 0.8016, 0.1803], ["Ta", 0.5593, 0.06, 0.3422], ["Al", 0.4408, 0.5108, 0.9141], ["Al", 0.867, 0.619, 0.7504], ["Al", 0.2122, 0.1555, 0.0839], ["O", 0.6873, 0.6881, 0.2696], ["O", 0.2224, 0.0101, 0.1271], ["O", 0.0557, 0.1733, 0.0683], ["O", 0.2168, 0.19, 0.7717], ["Al", 0.6185, 0.3043, 0.5004], ["O", 0.435, 0.9654, 0.4089], ["O", 0.62, 0.9371, 0.2443], ["Ta", 0.8727, 0.3998, 0.5486], ["O", 0.0083, 0.3413, 0.4669], ["O", 0.1014, 0.678, 0.5297], ["O", 0.9291, 0.6308, 0.2161], ["O", 0.2606, 0.5511, 0.1118], ["Al", 0.8281, 0.6647, 0.3216], ["O", 0.2375, 0.2336, 0.4019], ["O", 0.795, 0.1023, 0.0164], ["O", 0.9072, 0.0851, 0.4454], ["O", 0.4946, 0.0004, 0.6388], ["Ta", 0.6489, 0.1757, 0.9172], ["O", 0.9224, 0.2998, 0.6768], ["O", 0.6352, 0.7865, 0.8256], ["Ta", 0.4069, 0.6527, 0.1169], ["O", 0.4002, 0.3901, 0.2624], ["O", 0.5692, 0.2512, 0.0331], ["O", 0.5538, 0.4658, 0.8304], ["O", 0.0604, 0.4328, 0.1469], ["O", 0.2415, 0.9573, 0.5994], ["O", 0.8101, 0.9608, 0.623]]}, "run_times": ["r²SCAN and HSE06 on the channel's crystal in our DFT code (8 atoms): 8 s on 16 vCPUs (Intel Xeon).", "melt, quench and vibrations of the glass with PET-MAD, 6 runs (110 atoms): 2,132 to 2,252 s each on 4 vCPUs (AMD EPYC).", "r²SCAN relaxation of the glass in our DFT code, 6 runs (110 atoms): 205 to 323 s each on 16 vCPUs (AMD EPYC, Intel Xeon).", "levels of the glass in our DFT code, once with HSE06 and twice with dielectric-dependent PBE0, 6 runs (110 atoms): 183 to 778 s each on 16 vCPUs (AMD EPYC, Intel Xeon).", "melt and quench of the insulator on the channel with PET-MAD, 10 runs (284 atoms): 673 to 5,491 s each on 16 vCPUs (AMD EPYC, Intel Xeon).", "r²SCAN relaxation of the stack in our DFT code, 10 runs (380 atoms): 177 to 389 s each on 16 vCPUs (AMD EPYC, Intel Xeon)."]}